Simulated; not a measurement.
{"property": "binding energies and charge levels of a defect pair", "host": "bulk 2H-WS₂", "formula": "WS2", "space_group": "P6_3/mmc", "defect": "Mo on a site of W next to N on a site of S", "symbol": "Mo_W–N_S", "method": "The defects' values and the gaps are calculated by DFT, and not measured. The main ones are the hybrid HSE06's, with r²SCAN's beside them where those were obtained. The program is the DFT code, a plane-wave PAW code, at 420 eV, with one mean-value k-point in each supercell. In every functional the cell is held at the measured lattice, and the host's sites and the distances between them are r²SCAN's. At each charge r²SCAN relaxed many starts in the small cell (sites, bonds made or broken, spins and random moves), and the best of those in the main cell. HSE06 then relaxed the best few at the charges that might be stable, with further starts where a carrier might settle on one atom. Charged cells have Kumagai and Oba's correction (Phys. Rev. B 89, 195205), by our own code, with the static permittivity. Band edges are the perfect crystal's in the same functional, a hybrid's from a coarse mesh plus r²SCAN's change to a fine one, and they aren't shifted to the measured gap. As a check of the size, r²SCAN's lowest structures were relaxed again in the large cell. There is no spin–orbit coupling, dispersion term or vibrational energy. Each run's spin is collinear and fixed. Open shells with no net spin were tried only on dangling bonds in a covalent crystal, or where some moments had turned over by themselves. Holes on separate anions were mostly tried only with parallel spins, so their net spin is undecided.", "known_error": "Against 60 measured levels of pairs, most of them in Si and none a deep one in an oxide, this method's HSE06 missed by 0.09 eV on average and by at most 0.42, so close levels or spins may be in the wrong order, and 14 of the 60 came out metastable or at or beyond a band's edge. Against 18 measured binding energies HSE06 missed by 0.21 eV on average and by at most 0.74, nearly always binding too strongly. Other functionals' values weren't checked against measurements. Levels in wide-gap oxides and nitrides are probably less sure, since they move with the share of exact exchange. The large cell moved about 95% of r²SCAN's levels and bindings by 0.09 eV or less, though it tends to move a layered host's further. Searching 61 defects again, with three times the random moves, found a lower state in HSE06 for 5 of them, by 0.2 to 0.5 eV, and at 7 of 183 stable charges.", "definitions": "The two parts are nearest neighbours of their kinds of site, and an interstitial lies beside its partner or on an atom beside it. A binding energy is the separate parts' energy less the pair's, so it's positive where they attract. At a fixed charge the parts share it in the cheapest way that their counted states allow, which may leave a hole (h⁺) or an electron (e⁻) to the crystal. At a given Fermi level each has its own stable charge, and electrons come and go at that level. A neutral defect is the lowest of its neutral state and its charged ones with their carriers given to the crystal, at the band's edge or self-trapped. Each charge has the lowest sites, shape and spin that were found for it, so a level may join states on unlike sites. Levels are thermodynamic. Stable charges, structures and unlabelled values are HSE06's. A level at or just beyond an edge is of a localised state, and may lie inside the real gap, above all where HSE06's is too narrow. Another functional's values are for the same charges, from its own valence band, and may lie outside its own gap. They're left out where no such state was obtained in it, or its lowest isn't counted. A state isn't counted if a carrier has over 30% of its weight spread on the far half of the atoms, so shallow, hydrogen-like levels are missing, and such a donor or acceptor shows as charged across the gap. Nor is one in which the host breaks down at an extreme charge, by joining its anions with more holes than the parts bring or by further atoms leaving their sites, though most that have a milder charge's shape do count, as do most pairs with v_O at +2. Such states weren't searched in full. A state's energy is its cell's less the perfect cell's, with its electrons exchanged at the valence band's top and no reservoir for its atoms. Its nearest atoms are in Å from its middle. An atom's moment is the spin in its share of the cell, which can be a neighbour's dangling bond's. A small v is a vacancy.", "notes_with_values_in_HSE06_unless_they_name_another_method": [], "band_gap_eV": {"HSE06": 1.51, "r2SCAN": 1.09}, "binding_energies": {"at_fixed_charge": [{"reaction": "Mo_W(0) + N_S(0) → Mo_W–N_S(0)", "binding_eV": {"HSE06": -0.08, "r2SCAN": -0.08, "r2SCAN_in_the_large_cell": -0.08}}, {"reaction": "Mo_W(0) + N_S(-1) → Mo_W–N_S(-1)", "binding_eV": {"HSE06": -0.09, "r2SCAN": -0.08, "r2SCAN_in_the_large_cell": -0.07}}], "by_fermi_level_in_HSE06": [{"fermi_level": "the valence band's top", "reaction": "Mo_W(0) + N_S(0) → Mo_W–N_S(0)", "binding_eV": {"HSE06": -0.08}}, {"fermi_level": "mid-gap", "reaction": "Mo_W(0) + N_S(-1) → Mo_W–N_S(-1)", "binding_eV": {"HSE06": -0.09}}, {"fermi_level": "the conduction band's bottom", "reaction": "Mo_W(0) + N_S(-1) → Mo_W–N_S(-1)", "binding_eV": {"HSE06": -0.09}}], "between_neutral_defects_in_HSE06": {"binding_eV": {"HSE06": -0.08}, "with_their_carriers_in_the_crystal": []}, "further_apart_in_r2SCAN": {"charge": -1, "about": "Some pairings beyond nearest neighbours, on the nearest pair's kinds of site, each relaxed once at its spin, with no search. A negative energy means that it's bound more strongly.", "pairings": [{"sites_apart_Å": 3.96, "energy_above_the_nearest_pair_eV": {"r2SCAN": -0.08}}, {"sites_apart_Å": 4.6, "energy_above_the_nearest_pair_eV": {"r2SCAN": -0.08}}, {"sites_apart_Å": 5.06, "energy_above_the_nearest_pair_eV": {"r2SCAN": -0.1}}, {"sites_apart_Å": 5.06, "energy_above_the_nearest_pair_eV": {"r2SCAN": -0.09}}]}}, "stable_charges_in_HSE06": [0, -1], "charge_transition_levels": [{"transition": "(0/-1)", "above_valence_band_eV": {"HSE06": 0.23, "r2SCAN": 0.11, "r2SCAN_in_the_large_cell": 0.1}, "below_conduction_band_in_HSE06_eV": 1.28}], "parts_alone": {"Mo_W": {"stable_charges_in_HSE06": [0], "charge_transition_levels": []}, "N_S": {"stable_charges_in_HSE06": [0, -1], "charge_transition_levels": [{"transition": "(0/-1)", "above_valence_band_eV": {"HSE06": 0.22, "r2SCAN": 0.11, "r2SCAN_in_the_large_cell": 0.11}, "below_conduction_band_in_HSE06_eV": 1.29}]}}, "states": [{"method": "HSE06", "charge": 1, "stable_for_fermi_levels_eV": null, "net_spin_μB": 0, "structure": "One Mo lies on a 6-fold site of W, with 1 N at 2.00 Å, 5 S at 2.40 to 2.41 Å and 2 W at 2.98 Å. One N lies 0.59 Å from a 3-fold site of S, with 2 W at 1.99 Å and 1 Mo at 2.00 Å. Those two atoms are 2.00 Å apart.", "energy_eV": {"HSE06": 5948.389}, "of_which_Kumagai_Oba_correction_eV": -0.007}, {"method": "HSE06", "charge": 0, "stable_for_fermi_levels_eV": [0.0, 0.23], "net_spin_μB": 1, "structure": "One N lies 0.58 Å from a 3-fold site of S, with 2 W at 1.99 to 2.00 Å and 1 Mo at 2.02 Å. One Mo lies on a 6-fold site of W, with 1 N at 2.02 Å, 5 S at 2.40 to 2.41 Å and 2 W at 2.99 Å. Those two atoms are 2.02 Å apart. Its largest moments, in μB, are 0.21 on N.", "energy_eV": {"HSE06": 5948.243}, "of_which_Kumagai_Oba_correction_eV": 0, "nearest_atoms": ["N 0.00 -0.87 -0.51", "Mo 0.00 0.87 0.51", "W 1.49 -1.72 0.50", "W -1.49 -1.72 0.50", "S 1.57 1.87 2.02", "S -1.57 1.87 2.02", "S 0.00 -0.86 2.18", "S 1.55 1.83 -1.07", "S -1.55 1.83 -1.07", "S -1.55 -3.55 -1.07", "S 1.55 -3.55 -1.07", "S 3.10 -0.86 -1.07", "S -3.10 -0.86 -1.07", "W -3.15 0.96 0.47", "W 3.15 0.97 0.47", "W 1.57 3.68 0.46", "W -1.58 3.68 0.46"]}, {"method": "HSE06", "charge": -1, "stable_for_fermi_levels_eV": [0.23, 1.51], "net_spin_μB": 0, "structure": "One N lies 0.55 Å from a 3-fold site of S, with 2 W at 2.00 to 2.01 Å and 1 Mo at 2.04 Å. One Mo lies on a 6-fold site of W, with 1 N at 2.04 Å, 5 S at 2.39 to 2.41 Å and 2 W at 2.98 Å. Those two atoms are 2.04 Å apart.", "energy_eV": {"HSE06": 5948.473}, "of_which_Kumagai_Oba_correction_eV": 0.23, "nearest_atoms": ["N 0.00 -0.87 -0.53", "Mo 0.00 0.87 0.53", "W 1.48 -1.72 0.52", "W -1.48 -1.72 0.52", "S 1.57 1.87 2.04", "S -1.57 1.87 2.04", "S 0.00 -0.86 2.20", "S 1.54 1.82 -1.06", "S -1.54 1.83 -1.05", "S -1.55 -3.54 -1.06", "S 1.56 -3.54 -1.06", "S 3.09 -0.86 -1.06", "S -3.09 -0.86 -1.06", "W 3.14 0.96 0.49", "W -3.14 0.96 0.49", "W 1.57 3.68 0.48", "W -1.57 3.68 0.48"]}], "search": {"charges_tried": [-3, -2, -1, 0, 1, 2, 3], "r2SCAN_relaxations_in_the_small_cell": 246, "r2SCAN_relaxations_in_the_main_cell": 8, "HSE06_relaxations": 3}, "host_crystal": {"lattice": "measured (Schutte et al., Journal of Solid State Chemistry, 1987, doi:10.1016/0022-4596(87)90057-0), with the atoms relaxed in r²SCAN", "primitive_cell_Å": ["3.1530 0.0000 0.0000", "-1.5765 2.7306 0.0000", "0.0000 0.0000 12.3230"], "atoms_Å": ["W 0.0000 1.8204 3.0808", "W 1.5765 0.9102 9.2423", "S 0.0000 1.8204 7.6779", "S 1.5765 0.9102 4.6451", "S 1.5765 0.9102 1.5164", "S 0.0000 1.8204 10.8066"], "static_permittivity_in_r2SCAN_xx_yy_zz": [13.4, 13.4, 5.8], "supercells": {"small": {"atoms": 72, "nearest_image_Å": 10.9}, "main": {"atoms": 120, "nearest_image_Å": 12.6, "matrix": [[0, -4, 0], [1, 0, 1], [-5, -3, 0]], "k_point": [0.23, 0.27, 0.25]}, "large": {"atoms": 240, "nearest_image_Å": 17.6}}}, "run_times": ["search of many r²SCAN relaxations, four at a time, in the small cell, 10 runs (72 atoms): 542 to 1,956 s each on 16 vCPUs (AMD EPYC).", "r²SCAN relaxation, in the main cell, 15 runs: 41 to 149 s each on 8 vCPUs (AMD EPYC, Intel Xeon).", "HSE06 band edges, in the primitive cell (6 atoms): 13 s on 32 vCPUs (AMD EPYC).", "r²SCAN band edges, in the primitive cell, 2 runs (6 atoms): 6 to 11 s each on 32 vCPUs (AMD EPYC).", "HSE06 relaxation, in the main cell, 4 runs: 6 to 11 s each on one H100.", "r²SCAN relaxation, in the large cell, 4 runs: 4 to 8 s each on one H100."]}